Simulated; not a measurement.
{"formula": "TiFeRuIr", "space_group": "F-43m", "property": "magnetic moments under pressure", "method": {"name": "r²SCAN, from cells of slightly less and more volume with the shape and atoms relaxed, at 0 K", "program": "dft", "known_error": "In our tests of r²SCAN on three strongly magnetic metals, the net moment's fall with pressure was within 12% of the measured one in two of them, but three times too small in YFe₂, and in 29 crystals whose d ln m/d ln V was 1 or more, another meta-GGA found no magnetic order in half, and typically differed by a factor of two in the rest."}, "notes": ["The values leave out spin–orbit coupling.", "The remaining notes are on the crystal's structure and ground state.", "r²SCAN puts the magnetic metals Cr, Fe and Co too low in energy beside many of their compounds, so one that has been made can seem unstable, most of all where that element is among its competing phases.", "The magnetic orders were compared without spin–orbit coupling, which is strong on Ru, and can change which is lowest.", "r²SCAN can give a metal moments that are too large, or that the real one lacks, and can choose the wrong order."], "structure": {"cell": {"a": 6.073}, "sites": [["Ti", "4a", 0, 0, 0], ["Fe", "4b", 0.5, 0.5, 0.5], ["Ru", "4c", 0.25, 0.25, 0.25], ["Ir", "4d", 0.75, 0.75, 0.75]], "relaxed_in": "r²SCAN", "starting_structure": "a calculated one from the Alexandria database"}, "values": {"log_moment_slope_with_log_volume": 0.36, "hydrostatic_bulk_modulus_GPa": 240}, "ground_state": {"method": "r²SCAN", "program": "dft", "energy_above_hull_meV_per_atom": 4, "magnetic_order": "ferromagnetic"}, "notes_on_the_results": {"notes": ["With 2% less and more volume (steps of 0.02 in ln V), and the shape and atoms relaxed, in the same magnetic order, the pressure changes by +5.03 and −4.59 GPa, which is a bulk modulus of 240 GPa.", "The integral of the spin density's size, which is 1.28 μB per atom, changes by −0.71% when squeezed and by +0.74% when stretched, so d ln m/d ln V is 0.36. The net moment changes by −0.015 and +0.014 μB per formula unit."]}, "run_times": {"this_property": ["r²SCAN relaxation in a fixed cell, 3 runs (4 atoms, 16×16×16 k-mesh, spin-polarised, 1 step): 8 to 12 s each on 16 vCPUs (Intel Xeon), summing to 30 s."]}}